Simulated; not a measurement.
{"formula": "CsRb2IrBr6", "space_group": "Pmmn", "property": "orbital make-up of the electronic states", "method": {"name": "r²SCAN+rVV10, with Löwdin's projections of the states", "program": "our DFT code", "known_error": "In our tests on 61 crystals, our DFT code and VASP agreed within 0.05 eV on a centre and 1 point on a share nine times in ten, but another choice of orbitals often changes a share by 10 to 60% of itself, and typically moves a centre by 0.1 eV, or by 0.3 for an early metal's d and 0.7 for a metal's p."}, "notes": ["Our DFT code projects the states on free atoms' orbitals, made orthogonal by Löwdin's method, and our own script averages over energy, so counts and shares are approximate.", "A shell's centre is the mean energy of the middle 80% of its filled states, over all its element's atoms, and its marks are the means around their 10% and 90% points. Its count includes its share of the bonds, so a formally empty shell has one too.", "Energies are from the valence-band top, and states are counted down to −12 eV, or −17 for Cs 5p, Rb 4p and Br 4p. A shell may have gaps between its marks, so its centre is a mean and needn't be a level. Weight in a distant band can pull a mark far out, and the centre too.", "The shares of the highest filled and the lowest empty state are means over any states that are degenerate with them. Those within 0.3 eV can differ, since a flatter band nearby can outweigh that state.", "The rest of the states lies in shells that aren't named, such as most elements' outer s, or in no orbital, as between the atoms. Most metals' empty p shells aren't projected on, so their neighbours' counts and shares take in part of that weight.", "The empty d shell of Cs isn't projected on, so the other atoms' shares take in part of that weight.", "These states are calculated without spin–orbit coupling, which would split Br 4p, Cs 5p, Ir 5d and Rb 4p.", "The remaining notes are on the crystal's structure and ground state.", "In our tests on compounds of Rh, Ir, Pd, Pt or Au with oxygen or a halogen, the gap in r²SCAN+rVV10 was typically 30 to 50% narrower than HSE06's, which may itself be too wide.", "With spin–orbit coupling a gap in r²SCAN+rVV10 is usually too narrow, so it needn't be nearer the real one than the gap without."], "values": {"filled_shells": {"Cs 5p": {"electrons_per_atom": 6.0, "centre_eV": -8.16, "lower_mark_eV": -8.2, "upper_mark_eV": -7.9}, "Rb 4p": {"electrons_per_atom": 6.0, "centre_eV": -10.31, "lower_mark_eV": -10.4, "upper_mark_eV": -10.3}, "Ir 5d": {"electrons_per_atom": 7.6, "centre_eV": -1.97, "lower_mark_eV": -4.2, "upper_mark_eV": -0.1}, "Br 4p": {"electrons_per_atom": 5.5, "centre_eV": -2.34, "lower_mark_eV": -4.2, "upper_mark_eV": -0.9}}, "shares_within_0.3_eV_of_the_valence_band_top_percent": {"Ir 5d": 63, "Br 4p": 35, "the rest": 2}, "shares_within_0.3_eV_of_the_conduction_band_bottom_percent": {"Ir 5d": 50, "Br 4p": 36, "the rest": 14}, "shares_of_the_highest_filled_state_percent": {"Ir 5d": 61, "Br 4p": 38, "the rest": 1}, "shares_of_the_lowest_empty_state_percent": {"Ir 5d": 51, "Br 4p": 32, "the rest": 18}}, "structure": {"origin_choice": 2, "cell": {"a": 7.368, "b": 11.248, "c": 9.398}, "sites": [["Cs", "2a", 0.25, 0.25, 0.1679], ["Rb", "4e", 0.25, 0.0399, 0.6689], ["Ir", "2b", 0.25, 0.75, 0.3225], ["Br", "4e", 0.25, 0.5283, 0.3194], ["Br", "4f", 0.5106, 0.25, 0.8651], ["Br", "4f", 0.5154, 0.25, 0.484]], "relaxed_in": "r²SCAN+rVV10", "starting_structure": "a calculated one from the Alexandria database"}, "ground_state": {"method": "r²SCAN+rVV10", "program": "our DFT code", "energy_above_hull_meV_per_atom": 69, "magnetic_order": "none"}, "notes_on_the_results": {"notes": ["The highest energy at which Cs 5p holds most of the states is −8.12 eV, and the next band begins 2.80 eV above that. The highest energy at which Rb 4p holds most of the states is −10.22 eV, and the next band begins 1.95 eV above that."]}, "run_times": {"this_property": ["Our DFT code, r²SCAN+rVV10 single point with density of states (20 atoms, 36 k-points, 240-point k-mesh for the density of states): 82 s on 16 vCPUs (Intel Xeon)."]}}